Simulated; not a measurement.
{"formula": "Cu5O2(SeO3)2Cl2", "space_group": "P2_1/c", "property": "a calculation that gave no result", "of": {"calculation": "magnetocrystalline anisotropy", "settings": {"functional": "r2SCAN", "self-consistent": false}}, "method": {"name": "magnetocrystalline anisotropy, for the crystal as relaxed in r²SCAN+U (U = 3 eV on Cu)", "program": "dft"}, "notes": ["The remaining notes are on the crystal's structure and ground state.", "In our tests on ten oxides and oxychlorides of divalent Cu, the gap in r²SCAN with a U missed measured ones by 0.4 eV on average, and was from 1.0 too narrow to 0.4 too wide.", "r²SCAN+U can choose the wrong magnetic order, or give one to a crystal that really has none."], "structure": {"cell": {"a": 6.065, "b": 13.751, "c": 5.605, "beta": 95.6}, "sites": [["Cu", "2a", 0, 0, 0], ["Cu", "4e", 0.0711, 0.1892, 0.4494], ["Cu", "4e", 0.2401, 0.5036, 0.011], ["Se", "4e", 0.4382, 0.1347, 0.1009], ["Cl", "4e", 0.1668, 0.6742, 0.7636], ["O", "4e", 0.0043, 0.5615, 0.1801], ["O", "4e", 0.2523, 0.2216, 0.1848], ["O", "4e", 0.2772, 0.0579, 0.9265], ["O", "4e", 0.4737, 0.0731, 0.3691]], "relaxed_in": "r²SCAN+U (U = 3 eV on Cu)", "starting_structure": "a measured one from the Crystallography Open Database"}, "ground_state": {"method": "r²SCAN+U", "program": "dft", "energy_above_hull_meV_per_atom": 0, "magnetic_order": "antiferromagnetic"}, "notes_on_the_results": {"notes": ["The anisotropy is not settled, since the spins' response to spin–orbit coupling comes out unstable. An unstable response may be the method's fault, or the calculated collinear order may be no minimum."]}, "run_times": {"this_calculation": ["r²SCAN single point with force-theorem magnetic anisotropy, stopped by an error, 2 runs (68 atoms, 12 k-points, spin-polarised): 11 to 13 min each on 16 vCPUs (Intel Xeon).", "r²SCAN single point with force-theorem magnetic anisotropy, stopped by an error (68 atoms, 12 k-points, spin-polarised): 5.0 min on 32 vCPUs (AMD EPYC).", "Together these used 9.1 vCPU-hours."]}}